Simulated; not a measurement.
{"formula": "Cs3(HSeO4)(SeO4)", "space_group": "P2_1/m", "property": "surface energy and band edges", "of": {"face": "(0 0 1)", "termination": "O, with Cs at 0.09 Å beneath it as cut"}, "method": {"name": "r²SCAN on a slab, with HSE06 for the band edges that are marked so", "program": "dft", "known_error": "In our tests on ten faces, ionisation energies were on average 0.4 eV off in HSE06 and 0.8 in r²SCAN, and up to 1.1 and 1.7 too low (MgO), and seven faces' affinities 0.3 and 0.4 eV off on average, and up to 0.9 and 1.2; the surface energy is untested."}, "notes": ["The band edges are the crystal's own, and leave out the face's states in the gap.", "The cut breaks 18.5 Cs–O (3.06 to 3.37 Å) bonds per nm², for the two new faces together.", "The slab is bare and stoichiometric. A learned potential (PET-OMat) chose its cut and starting positions, from which r²SCAN relaxed it, with its middle held. A reconstruction may have been missed.", "The remaining notes are on the crystal's structure and ground state.", "The gap in r²SCAN is typically 20 to 30% too narrow, by our tests."], "structure": {"cell": {"a": 8.466, "b": 6.386, "c": 10.908, "beta": 112.08}, "sites": [["Cs", "2e", 0.0025, 0.25, 0.236], ["Cs", "2e", 0.3883, 0.25, 0.0514], ["Cs", "2e", 0.6036, 0.25, 0.4471], ["H", "2e", 0.998, 0.25, 0.7259], ["Se", "2e", 0.2356, 0.25, 0.6767], ["Se", "2e", 0.7621, 0.25, 0.8209], ["O", "2e", 0.0154, 0.25, 0.6365], ["O", "2e", 0.2568, 0.25, 0.5348], ["O", "2e", 0.725, 0.25, 0.958], ["O", "2e", 0.973, 0.25, 0.857], ["O", "4f", 0.3041, 0.037, 0.7629], ["O", "4f", 0.3158, 0.5382, 0.2672]], "relaxed_in": "r²SCAN", "starting_structure": "a measured one, of the deuterated compound, from the Crystallography Open Database", "slab": {"atoms": 84, "thickness_A": 30.3, "surface_cell": {"a": 6.39, "b": 8.47, "gamma": 90.0}}}, "values": {"surface_energy_J_per_m2": 0.21, "ionisation_energy_eV": 6.3, "electron_affinity_eV": 1.74, "ionisation_energy_hse06_eV": 7.2, "electron_affinity_hse06_eV": 1.38, "gap_at_face_eV": 4.4, "filled_surface_states_above_valence_top_eV": 0.17, "tensile_surface_stress_averaged_over_directions_N_per_m": 0.3, "outer_atoms_move_out_from_slab_middle_A": {"O": 0.06}}, "ground_state": {"method": "r²SCAN", "program": "dft", "energy_above_hull_meV_per_atom": 0, "magnetic_order": "none"}, "notes_on_the_results": {"notes": ["Another cut of this face gives 0.18 J/m²."]}, "run_times": {"this_property": ["The learned potential PET-OMat, first guess at the structure, which DFT may not use (28 atoms): 11 s on 4 vCPUs (AMD EPYC).", "The learned potential PET-OMat, screening and relaxations of candidate slabs, 4 runs: from 3.3 min (at most 128 atoms, 1 face) to 22 min (at most 128 atoms, 14 faces) on 16 vCPUs, summing to 37 min.", "r²SCAN relaxation in a fixed cell, 8 runs (cell with vacuum): from 25 s (56 atoms, 6 k-points, 9 steps) to 2.5 min (84 atoms, 6 k-points, 8 steps) on 16 vCPUs, summing to 9.2 min.", "r²SCAN single point, 14 runs: from 6 s (28 atoms, 36 k-points) to 62 s (112 atoms, 8 k-points, cell with vacuum) on 16 vCPUs, summing to 7.0 min.", "r²SCAN single point (28 atoms, 32 k-points): 49 s on 4 vCPUs (Intel Xeon).", "r²SCAN single point with band energies, 4 runs (cell with vacuum): from 48 s (84 atoms, 8 k-points, bands at 14 k-points) to 1.8 min (112 atoms, 8 k-points, bands at 14 k-points) on 16 vCPUs, summing to 5.4 min.", "r²SCAN single point with band energies (28 atoms, 12 k-points, bands at 1 k-point): 34 s on 4 vCPUs (Intel Xeon).", "HSE06 single point with band energies (28 atoms, 12 k-points, bands at 3 k-points): 68 s on 16 vCPUs (Intel Xeon).", "HSE06 single point, 4 runs (cell with vacuum): from 56 s (56 atoms, 4 k-points) to 2.4 min (84 atoms, 2 k-points) on 16 vCPUs, summing to 6.3 min.", "Together these used 18 vCPU-hours.", "These runs were for 4 cuts of its faces together."]}}